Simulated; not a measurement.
{"formula": "BaFe2Nb2O9", "space_group": "Fmm2", "property": "refractive index and optical absorption", "method": {"name": "r²SCAN+U by independent particles, moved to HSE06's gap, without excitons, local fields, phonons or spin–orbit coupling", "program": "dft", "known_error": "We have no test on magnets, and in our tests on 54 other crystals with direct gaps over 1.2 eV, it missed the refractive index measured below the gap by 3% on average."}, "notes": ["In a magnet one shift for all transitions is crude, and those within an ion's own shell, which colour many such crystals, are missing.", "The onsets share the error of HSE06's gap. In our tests on 44 magnetic insulators of 3d metals, HSE06 missed the measured gap, mostly an edge of absorption, by 0.7 eV on average, and was usually too wide.", "The remaining notes are on the crystal's structure and ground state.", "In our tests on oxides, the gap in r²SCAN with a U missed measured ones by 0.5 eV on average, and was about as often too wide as too narrow.", "r²SCAN+U can choose the wrong magnetic order, or give one to a crystal that really has none."], "values": {"refractive_index_at_long_wavelengths": 2.16, "electronic_permittivity": 4.68, "refractive_index_at_589_nm": 2.27, "refractive_index_at_589_nm_by_polarisation": {"along a": 2.25, "along b": 2.33, "along c": 2.23}, "birefringence_at_long_wavelengths": 0.073, "birefringence_at_589_nm": 0.107, "abbe_number": null, "onset_of_direct_absorption_at_1_per_μm_eV": 3.14, "onset_above_band_gap_eV": 0.51, "onset_of_direct_absorption_at_10_per_μm_eV": 3.83, "direct_absorption_at_589_nm_per_μm": 0, "efficiency_of_an_ideal_solar_cell_0.5_μm_thick_by_direct_absorption_percent": 3.0}, "structure": {"cell": {"a": 5.538, "b": 26.069, "c": 5.547}, "sites": [["Ba", "4a", 0, 0, 0], ["Fe", "8c", 0, 0.2254, 0.494], ["Nb", "8c", 0, 0.084, 0.5062], ["O", "4a", 0, 0, 0.497], ["O", "8b", 0.25, 0.25, 0.244], ["O", "8c", 0, 0.1566, 0.4954], ["O", "16e", 0.2488, 0.0764, 0.2439]], "relaxed_in": "r²SCAN+U (U = 2.5 eV on Fe)", "starting_structure": "a calculated one from the Alexandria database"}, "ground_state": {"method": "r²SCAN+U", "program": "dft", "energy_above_hull_meV_per_atom": 107, "magnetic_order": "antiferromagnetic"}, "notes_on_the_results": {"notes": ["Every transition is moved up by 0.92 eV, which makes the least direct gap 2.64 eV, as in HSE06. That is also its band gap, to within 0.02 eV.", "The transition across r²SCAN+U's least direct gap is forbidden or nearly so: its Kane energy 2|p|²/m is under 0.01 eV. The first transition at that point whose mean Kane energy is 1 eV or more lies 1.65 eV higher.", "Direct absorption that is under 1 per μm, but can still matter in a thick piece, begins at the least direct gap of 2.64 eV.", "Some polarisation reaches 1 per μm at 3.08 eV, and at 3.25 eV all of them do, a spread of 0.16 eV. By axis, it is first reached at 3.24 eV along a, 3.08 eV along b and 3.25 eV along c.", "Up to 10 eV, the mean ε₂, smoothed by 0.1 eV, has peaks of 6.4 at 6.1 eV and 2.4 at 8.6 eV.", "The mean index rises by 0.0903 from 656 to 486 nm, for an Abbe number of 14.0, which doesn't count, since the crystal absorbs at or near those wavelengths.", "Sunlight (AM1.5G) offers 4.7 mA/cm² above the band gap of 2.63 eV, of which a film 500 nm thick on a mirror, with no reflection at its front, absorbs 1.4. With only the radiative loss of a perfect absorber with that gap, a film's efficiency would be 3.0%.", "The remaining notes are on the crystal's structure and ground state.", "The crystal's structure is within 0.1 Å of space group I4/mmm."]}, "run_times": {"this_property": ["HSE06 single point with band energies (28 atoms, 20 k-points, bands at 4 k-points, spin-polarised): 61 s on 16 vCPUs (AMD EPYC).", "r²SCAN+U single point with independent-particle optics (28 atoms, 100 k-points, 257 bands, k·p interpolation between the k-points, spin-polarised): 2.9 min on 16 vCPUs (AMD EPYC).", "r²SCAN+U single point with independent-particle optics (28 atoms, 100 k-points, 1 k-point for the optics, 91 empty bands, spin-polarised): 1.7 min on 16 vCPUs (AMD EPYC).", "Together these used 89 vCPU-minutes."]}}